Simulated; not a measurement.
{"formula": "Sr3CaI8", "space_group": "R-3m", "property": "orbital make-up of the electronic states", "method": {"name": "r²SCAN+rVV10, with Löwdin's projections of the states", "program": "our DFT code", "known_error": "In our tests on 61 crystals, our DFT code and VASP agreed within 0.05 eV on a centre and 1 point on a share nine times in ten, but another choice of orbitals often changes a share by 10 to 60% of itself, and typically moves a centre by 0.1 eV, or by 0.3 for an early metal's d and 0.7 for a metal's p."}, "notes": ["Our DFT code projects the states on free atoms' orbitals, made orthogonal by Löwdin's method, and our own script averages over energy, so counts and shares are approximate.", "A shell's centre is the mean energy of the middle 80% of its filled states, over all its element's atoms, and its marks are the means around their 10% and 90% points. Its count includes its share of the bonds, so a formally empty shell has one too.", "Energies are from the valence-band top, and states are counted down to −17 eV. A shell may have gaps between its marks, so its centre is a mean and needn't be a level. Weight in a distant band can pull a mark far out, and the centre too.", "The shares of the highest filled and the lowest empty state are means over any states that are degenerate with them. Those within 0.3 eV can differ, since a flatter band nearby can outweigh that state.", "The rest of the states lies in shells that aren't named, such as most elements' outer s, or in no orbital, as between the atoms. Most metals' empty p shells aren't projected on, so their neighbours' counts and shares take in part of that weight.", "The empty d shells of Sr and Ca are projected on for the shares, and not for the counts.", "The d shells of Sr and Ca are wide enough to take in part of the neighbours' states, so their weight in the filled states can be too high.", "These states are calculated without spin–orbit coupling, which would split I 5p.", "The remaining notes are on the crystal's structure and ground state.", "The gap of a halide in r²SCAN+rVV10 is typically 25 to 35% too narrow, by our tests.", "With spin–orbit coupling a gap in r²SCAN+rVV10 is usually too narrow, so it needn't be nearer the real one than the gap without."], "caution": "The crystal's structure or ground state is in some doubt; see the notes after the results.", "structure": {"cell": {"a": 9.376, "c": 20.917}, "sites": [["Sr", "9d", 0.5, 0, 0.5], ["Ca", "3b", 0, 0, 0.5], ["I", "6c", 0, 0, 0.2535], ["I", "18h", 0.1605, 0.8395, 0.5851]], "relaxed_in": "r²SCAN+rVV10", "starting_structure": "a calculated one from the Alexandria database"}, "values": {"filled_shells": {"I 5p": {"electrons_per_atom": 5.7, "centre_eV": -1.22, "lower_mark_eV": -2.1, "upper_mark_eV": -0.5}}, "shares_within_0.3_eV_of_the_valence_band_top_percent": {"I 5p": 97, "Sr 4d": 1, "the rest": 1}, "shares_within_0.3_eV_of_the_conduction_band_bottom_percent": {"Sr 4d": 59, "Ca 3d": 23, "I 5p": 5, "the rest": 12}, "shares_of_the_highest_filled_state_percent": {"I 5p": 99, "the rest": 1}, "shares_of_the_lowest_empty_state_percent": {"Sr 4d": 59, "Ca 3d": 23, "I 5p": 5, "the rest": 13}}, "ground_state": {"method": "r²SCAN+rVV10", "program": "our DFT code", "energy_above_hull_meV_per_atom": 14, "magnetic_order": "none"}, "notes_on_the_results": {"notes": ["The remaining notes are on the crystal's structure and ground state.", "Learned potentials relaxed some other structures of this formula and put them higher, and DFT didn't calculate them, so one may still be lower."]}, "run_times": {"this_property": ["Our DFT code, r²SCAN+rVV10 single point with density of states, 2 runs (12 atoms, 4×4×4 k-mesh, 8×8×8 k-mesh for the density of states): 28 to 49 s each on 16 vCPUs.", "Of these, the runs added for the analysis of the shells (methods run: r²SCAN+rVV10) used 13 vCPU-minutes.", "Of these, the runs added for the analysis of the band edges (methods run: r²SCAN+rVV10) used 7.5 vCPU-minutes.", "A calculation may also rest on runs that weren't added for it."]}}